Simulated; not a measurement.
{"formula": "Ag2CdO4", "space_group": "I4_1/a", "property": "dielectric response", "method": {"name": "r²SCAN perturbation theory, at 0 K", "program": "dft", "known_error": "In our tests against measurements, in r²SCAN, electronic permittivities over 5, in transition metals' compounds, were typically 16% too high (12 crystals), and static ones under 20 in those compounds were 13% off (10, mostly measured at room temperature)."}, "notes": ["In our tests on crystals that have gaps under 1.5 eV and no Pb or Bi, the electronic permittivity was up to 40% off.", "The indices and the reflectance, at normal incidence, hold well below the gap and above the vibrations, and the polarisability is by Clausius and Mossotti's relation. A single permittivity is a mean over directions, and the single index and the reflectance follow from the mean electronic permittivity. The principal indices are listed lowest first, and the birefringence is their spread.", "Tensors have x along a and y in the plane of a and b, and a Born tensor is that of the atom at its site's listed position, with a row for each direction of the field.", "The listed frequencies are harmonic, at Γ and transverse, with each degenerate set given once. Stability away from Γ wasn't calculated.", "The remaining notes are on the crystal's structure and ground state.", "The gap of an oxide of Zn, Cd, In or tetravalent Sn in r²SCAN is often half the real one."], "structure": {"origin_choice": 2, "cell": {"a": 5.874, "c": 10.032}, "sites": [["Ag", "8c", 0, 0, 0], ["Cd", "4b", 0, 0.25, 0.625], ["O", "16f", 0.1541, 0.0503, 0.8245]], "relaxed_in": "r²SCAN", "starting_structure": "a guess, made by putting other elements into another crystal's structure, and relaxing or resizing it with learned potentials"}, "values": {"static_permittivity": 13.5, "electronic_permittivity": 8.78, "ionic_permittivity": 4.75, "refractive_index": 2.96, "principal_refractive_indices": [2.784, 2.784, 3.293], "birefringence": 0.509, "reflectance_below_the_gap": 0.245, "electronic_polarisability_Å3_per_formula_unit": 14.9, "static_permittivity_tensor": [[11.9, 0, 0], [0, 11.9, 0], [0, 0, 16.8]], "electronic_permittivity_tensor": [[7.75, 0, 0], [0, 7.75, 0], [0, 0, 10.8]], "born_charges_e": [{"site": "Ag", "mean": 2.01, "tensor": [[2.76, 0.63, -0.27], [0.69, 0.77, 0.41], [0.6, 0.13, 2.49]]}, {"site": "Cd", "mean": 2.72, "tensor": [[2.82, -0.09, 0], [0.09, 2.82, 0], [0, 0, 2.53]]}, {"site": "O", "mean": -1.68, "tensor": [[-1.36, 0.27, 0.68], [0.19, -1.81, -0.56], [0.56, -0.55, -1.88]]}], "infrared_active_frequencies_cm-1": [94, 126, 149, 154, 164, 211, 325, 350, 518, 542, 597, 602], "permittivity_that_each_adds": [1.33, 0.96, 0.44, 0.0, 0.01, 0.12, 0.33, 0.06, 0.47, 0.03, 0.43, 0.56], "other_optical_frequencies_cm-1": [104, 125, 131, 171, 204, 259, 261, 277, 370, 440, 454, 467, 500, 535, 549, 583, 612], "highest_polar_longitudinal_frequency_cm-1": 648}, "ground_state": {"method": "r²SCAN", "program": "dft", "energy_above_hull_meV_per_atom": 0, "magnetic_order": "none"}, "notes_on_the_results": {"notes": ["Of the 4.75 that the ions add to the mean permittivity, 1.33 comes from the vibration at 94 cm⁻¹ (kinetic energy 69% Cd and 26% Ag), 0.96 from that at 126 cm⁻¹ (54% Cd and 45% Ag) and 0.56 from that at 602 cm⁻¹ (84% O and 16% Ag). The polar vibrations' mean frequency, weighted by what each adds and taken over inverse squares, is 140 cm⁻¹.", "The lowest optical vibration's kinetic energy is 69% Cd and 26% Ag, and the highest one's 89% O and 11% Ag.", "The structure's symmetry forbids piezoelectricity."]}, "run_times": {"this_property": ["r²SCAN DFPT Γ-point phonons, permittivity and Born charges with their ground state (14 atoms, 128 k-points, 320-point k-mesh for the field's response in a reduced basis): 9.0 min on 16 vCPUs (AMD EPYC)."]}}